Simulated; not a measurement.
{"material": "amorphous SiO₂/largely crystalline HfO₂ with an oxide layer of Nb, at 3.6×10¹⁴ cations/cm²", "family": "thinner and thicker dipole layers between amorphous silica and largely crystalline hafnia", "design": {"dopant": "Nb", "codopant": null, "share": 50, "cations": 4}, "added_cations_1e14_per_cm2": {"Nb": 3.63}, "method": "Learned potentials made this structure. NEP89 quenched the two films, and PET-MAD relaxed them, and then, with every mass set to 25 u, melted the middle of the stack at 5000 K, held it at 3200 K for 4.5 ps, cooled it to 1400 K in 9 ps and then to 100 K, and relaxed it. r²SCAN at 500 eV (PAW, Γ point, dipole correction) then relaxed it for up to 12 steps, towards 0.12 eV/Å. Atoms tagged 0 stayed where the potentials put them, and those tagged 2 moved as one body. The undoped stacks' and crystalline oxides' values were calculated beforehand in the DFT code, with the same PAW files. A threshold shift is the vacuum step of a blank, which is the same stack with a layer of HfO₂, less this stack's. The blank's layer has as many cations as this one. What HSE06 adds to the blank is taken from a blank with eight. No cell was tested for whether bonds still join the silica to the hafnia.", "check_against_measurements": "At this dose the method failed its check. With La, Al and Y, mean shifts from the blank were 0.165 V off, where predicting no shift gives 0.166, though the three came out in the measured order. From the stack with no layer, which wasn't the check's zero, they were 0.05 V off. The measured values were interpolated or scaled from other doses, and the other elements and quantities are unchecked at this one. No measured shift was compared for Nb.", "limits": "There is no silicon channel, gate metal or fixed charge, and the layer was put at the interface by hand. The potentials have no explicit long-range electrostatics. PET-MAD's energies favour large dipoles more than r²SCAN's do, so it probably exaggerates differences between layers. The slab's free faces can set its gap. The melt's height is fixed by an assumed volume for each oxide, which the added thickness mostly repeats.", "note": "This is one small glass. Its step scatters from glass to glass by 0.6 to 1.2 V, depending on the layer, so only the mean of many is a prediction. A state's shares are as the DFT code divides it among the atoms, and another division would give other shares.", "zero_of_the_shifts": "The blank only adds HfO₂ to HfO₂, which should shift nothing, yet its vacuum step lies 0.21 ± 0.05 V from that of the stack with no layer, for an unknown cause. So the zero of these shifts is unsure by about that much, and those from the blank were mostly more negative than the measured ones.", "threshold_shift_of_all_cells_V": {"mean": -0.245, "standard_error": 0.067, "cells": 128, "mean_from_the_stack_with_no_layer": -0.032}, "r2SCAN": {"vacuum_step_hafnia_less_silica_eV": -1.016, "slab_gap_eV": 3.558, "highest_filled_state_shares": {"O": 0.95, "Si": 0.0, "Hf": 0.05, "Nb": 0.0}, "lowest_empty_state_shares": {"O": 0.34, "Si": 0.02, "Hf": 0.08, "Nb": 0.56}, "threshold_shift_V": 0.353, "largest_force_left_eV_per_angstrom": 0.115, "dopants": {"Nb": {"effective_coordination_number": 4.42, "oxygen_bond_angstrom": 1.904, "share_of_its_oxygens_on_Si": 0.32, "share_of_its_oxygens_on_Hf": 0.74}}, "Si_O_Si_bridges": 42, "oxygens_on_one_Si": 12, "O_O_bonds": 0}, "structure_from_the_learned_potentials": {"cell_angstrom": [10.5, 10.5, 28.0], "elements": "O Si Si O Si Si O O O O O O O O Si Si O Si O O Si O Si O O O O O O O O O Si Si Si Si O Si O O O O O O O O O Si Si Si O O Si O Si Si Si O O Si O Si O O O O O O O O Si O O O O Hf O Hf Hf O O Hf O O Hf O O O O O O O O O Hf O O O O Hf Hf O Hf Hf Hf O O Hf O Hf O O Hf Hf Hf O Hf O Hf Hf O Hf O O O O O O O O O O O O Hf O O Hf O O Hf Hf O O O O O O O Nb Nb O O O Nb O Nb O", "tags": "00111101010010011110101010000111100000111001111110000100010111100000100121211221211121122222111212121221122221222221121211111112212111122221121211111111111111", "positions_angstrom": [[3.792, 8.636, 7.677], [7.759, 6.128, 5.944], [9.809, 1.265, 9.55], [3.849, 0.403, 17.871], [0.22, 8.678, 9.025], [3.03, 8.852, 10.378], [2.529, 9.743, 5.748], [6.321, 4.99, 11.588], [0.84, 8.974, 7.551], [9.716, 7.382, 9.019], [9.82, 1.981, 8.079], [0.315, 0.647, 6.059], [1.578, 8.309, 9.876], [5.934, 2.507, 5.653], [5.158, 8.145, 8.418], [5.818, 0.394, 11.897], [4.665, 6.615, 12.38], [3.189, 1.164, 9.074], [4.573, 1.439, 12.001], [5.305, 6.587, 8.036], [0.785, 1.35, 12.133], [7.894, 6.068, 7.555], [4.728, 5.285, 11.422], [7.062, 10.428, 5.608], [6.171, 2.941, 9.911], [6.581, 5.103, 5.496], [7.075, 1.338, 7.806], [5.059, 8.904, 5.37], [7.426, 7.683, 5.535], [4.543, 8.275, 9.921], [5.486, 9.372, 12.342], [6.256, 0.386, 10.313], [6.652, 1.92, 14.36], [0.003, 4.905, 6.083], [1.467, 10.311, 6.833], [2.9, 5.617, 5.877], [6.392, 8.9, 7.676], [5.436, 4.038, 5.961], [3.888, 4.049, 12.081], [3.062, 8.544, 11.957], [8.515, 1.936, 10.292], [0.161, 3.307, 5.93], [8.515, 2.015, 5.757], [4.166, 5.311, 9.905], [0.779, 10.237, 11.906], [0.428, 1.838, 10.626], [3.046, 2.484, 10.033], [0.225, 9.162, 12.96], [6.092, 1.519, 9.11], [7.073, 1.446, 6.187], [10.377, 5.223, 7.682], [4.625, 1.343, 8.385], [3.629, 8.592, 6.041], [8.728, 4.935, 9.763], [6.535, 8.962, 6.037], [9.963, 1.967, 6.459], [4.356, 5.309, 8.301], [2.198, 2.148, 12.513], [9.2, 5.596, 5.362], [3.502, 2.556, 11.592], [3.101, 10.434, 10.103], [4.426, 8.207, 12.788], [9.966, 10.119, 9.438], [1.372, 5.433, 5.409], [4.016, 4.548, 5.29], [2.956, 5.472, 7.502], [5.168, 4.098, 7.576], [2.117, 0.875, 7.906], [9.201, 3.993, 16.852], [3.246, 7.139, 5.469], [9.157, 5.873, 8.535], [8.031, 1.71, 15.315], [4.234, 7.219, 22.71], [5.575, 6.092, 15.2], [0.736, 10.034, 22.665], [9.665, 0.459, 15.601], [4.29, 8.672, 19.117], [0.736, 3.414, 21.175], [4.236, 8.665, 21.188], [9.036, 0.702, 17.544], [5.988, 4.829, 20.694], [2.514, 4.349, 18.2], [0.193, 6.956, 15.267], [9.498, 9.778, 13.879], [4.235, 3.413, 21.177], [7.816, 3.773, 19.002], [4.122, 8.383, 14.371], [5.988, 10.079, 20.704], [0.735, 4.779, 22.65], [7.733, 10.033, 22.665], [7.738, 4.78, 22.65], [2.486, 4.828, 20.694], [6.343, 1.216, 18.04], [3.238, 8.197, 16.808], [2.539, 9.427, 18.388], [7.733, 1.975, 22.706], [6.13, 3.506, 17.005], [7.733, 7.22, 22.709], [0.779, 3.663, 19.094], [5.985, 6.075, 22.28], [7.924, 2.372, 17.383], [4.234, 1.973, 22.708], [0.736, 8.667, 21.191], [1.749, 2.405, 14.831], [6.911, 5.368, 13.705], [2.486, 2.299, 20.893], [9.486, 7.552, 20.899], [7.736, 8.666, 21.189], [9.484, 10.079, 20.709], [5.833, 4.747, 18.548], [5.985, 7.552, 20.897], [2.485, 10.08, 20.706], [9.485, 6.074, 22.28], [9.484, 0.832, 22.289], [2.485, 6.075, 22.28], [4.24, 3.392, 18.959], [9.701, 4.902, 18.588], [0.736, 1.976, 22.705], [9.389, 8.74, 18.129], [5.985, 0.828, 22.287], [10.076, 7.747, 12.655], [8.939, 7.742, 14.386], [1.444, 8.994, 14.038], [2.966, 0.732, 14.961], [6.406, 6.459, 17.802], [5.46, 1.368, 15.307], [1.358, 9.842, 16.67], [9.484, 2.3, 20.895], [4.24, 10.031, 22.662], [1.066, 4.29, 14.505], [4.236, 4.779, 22.651], [2.932, 3.15, 16.577], [0.727, 8.797, 19.04], [9.033, 8.956, 16.171], [5.883, 9.825, 18.516], [9.486, 4.828, 20.693], [5.984, 2.3, 20.894], [7.734, 3.414, 21.176], [2.486, 7.554, 20.898], [4.015, 5.714, 17.799], [4.646, 2.022, 16.969], [2.485, 0.83, 22.288], [7.636, 8.947, 19.038], [0.736, 7.22, 22.709], [0.484, 1.844, 16.106], [8.637, 5.595, 14.759], [6.382, 3.469, 14.113], [7.266, 7.343, 13.502], [9.352, 6.773, 18.152], [5.056, 7.116, 16.629], [7.802, 3.668, 10.809], [0.151, 1.618, 13.605], [6.866, 1.041, 12.982], [8.387, 4.0, 12.452], [10.406, 5.21, 15.584], [5.864, 8.814, 16.776], [2.665, 9.434, 15.307], [0.949, 5.303, 17.249]]}, "structure_after_r2SCAN": {"cell_angstrom": [10.5, 10.5, 28.0], "elements": "O Si Si O Si Si O O O O O O O O Si Si O Si O O Si O Si O O O O O O O O O Si Si Si Si O Si O O O O O O O O O Si Si Si O O Si O Si Si Si O O Si O Si O O O O O O O O Si O O O O Hf O Hf Hf O O Hf O O Hf O O O O O O O O O Hf O O O O Hf Hf O Hf Hf Hf O O Hf O Hf O O Hf Hf Hf O Hf O Hf Hf O Hf O O O O O O O O O O O O Hf O O Hf O O Hf Hf O O O O O O O Nb Nb O O O Nb O Nb O", "tags": "00111101010010011110101010000111100000111001111110000100010111100000100121211221211121122222111212121221122221222221121211111112212111122221121211111111111111", "positions_angstrom": [[3.792, 8.636, 7.677], [7.759, 6.128, 5.944], [9.81, 1.204, 9.527], [3.863, -0.535, 17.711], [0.205, 8.645, 9.004], [2.998, 8.764, 10.339], [2.529, 9.743, 5.748], [6.282, 4.71, 11.669], [0.84, 8.974, 7.551], [9.685, 7.371, 9.02], [9.82, 1.981, 8.079], [0.315, 0.647, 6.059], [1.564, 8.215, 9.817], [5.934, 2.507, 5.653], [5.158, 8.145, 8.418], [5.87, 0.146, 11.782], [4.587, 6.446, 12.25], [3.196, 1.106, 9.073], [4.68, 1.252, 11.968], [5.305, 6.587, 8.036], [0.8, 1.04, 12.096], [7.894, 6.068, 7.555], [4.705, 5.062, 11.431], [7.062, 10.428, 5.608], [6.175, 2.828, 9.936], [6.581, 5.103, 5.496], [7.075, 1.338, 7.806], [5.059, 8.904, 5.37], [7.426, 7.683, 5.535], [4.518, 8.21, 9.907], [5.491, 9.136, 12.242], [6.252, 0.207, 10.186], [6.849, 1.342, 14.251], [0.003, 4.905, 6.083], [1.467, 10.311, 6.833], [2.9, 5.617, 5.877], [6.392, 8.9, 7.676], [5.436, 4.038, 5.961], [3.864, 3.829, 12.109], [3.013, 8.441, 11.913], [8.517, 1.863, 10.254], [0.161, 3.307, 5.93], [8.515, 2.015, 5.757], [4.201, 5.16, 9.896], [0.708, 9.934, 11.812], [0.445, 1.65, 10.638], [3.037, 2.37, 10.082], [0.263, 8.848, 12.914], [6.094, 1.443, 9.1], [7.073, 1.446, 6.187], [10.377, 5.223, 7.682], [4.625, 1.343, 8.385], [3.629, 8.592, 6.041], [8.698, 4.905, 9.738], [6.535, 8.962, 6.037], [9.963, 1.967, 6.459], [4.356, 5.309, 8.301], [2.272, 1.737, 12.523], [9.2, 5.596, 5.362], [3.531, 2.32, 11.627], [3.082, 10.346, 10.068], [4.39, 8.01, 12.671], [9.917, 10.065, 9.38], [1.372, 5.433, 5.409], [4.016, 4.548, 5.29], [2.956, 5.472, 7.502], [5.168, 4.098, 7.576], [2.117, 0.875, 7.906], [9.202, 3.198, 16.768], [3.246, 7.139, 5.469], [9.157, 5.873, 8.535], [8.161, 0.994, 15.223], [4.21, 6.215, 22.595], [5.48, 5.482, 15.1], [0.713, 9.03, 22.55], [9.783, -0.282, 15.667], [4.291, 7.739, 18.99], [0.712, 2.41, 21.06], [4.213, 7.661, 21.073], [9.004, -0.032, 17.495], [5.965, 3.825, 20.579], [2.51, 3.496, 18.213], [0.408, 6.383, 15.182], [9.447, 9.276, 13.816], [4.212, 2.409, 21.062], [7.772, 2.873, 18.906], [4.102, 8.096, 14.255], [5.964, 9.074, 20.589], [0.712, 3.775, 22.535], [7.71, 9.029, 22.55], [7.714, 3.776, 22.535], [2.463, 3.823, 20.579], [6.291, 0.342, 17.82], [3.188, 7.418, 16.671], [2.513, 8.536, 18.35], [7.71, 0.971, 22.591], [6.045, 2.673, 16.892], [7.71, 6.216, 22.594], [0.741, 2.716, 18.976], [5.961, 5.071, 22.165], [7.864, 1.59, 17.243], [4.21, 0.969, 22.593], [0.712, 7.663, 21.076], [1.76, 1.84, 14.845], [7.006, 4.858, 13.766], [2.463, 1.295, 20.778], [9.462, 6.548, 20.784], [7.712, 7.662, 21.074], [9.461, 9.075, 20.594], [5.773, 3.849, 18.458], [5.961, 6.548, 20.782], [2.462, 9.076, 20.591], [9.461, 5.07, 22.165], [9.46, -0.172, 22.174], [2.462, 5.071, 22.165], [4.211, 2.477, 18.894], [9.686, 3.996, 18.501], [0.712, 0.971, 22.59], [9.381, 7.811, 18.044], [5.962, -0.176, 22.172], [10.339, 7.35, 12.593], [9.124, 7.164, 14.257], [1.435, 8.92, 14.073], [3.143, 0.252, 15.21], [6.388, 5.572, 17.738], [5.61, 0.705, 15.066], [1.338, 9.152, 16.727], [9.461, 1.296, 20.78], [4.216, 9.027, 22.547], [1.094, 3.72, 14.626], [4.213, 3.775, 22.536], [2.987, 2.481, 16.515], [0.719, 7.778, 18.942], [9.136, 8.204, 16.105], [5.87, 8.993, 18.426], [9.463, 3.823, 20.578], [5.96, 1.296, 20.779], [7.711, 2.41, 21.061], [2.463, 6.549, 20.783], [3.98, 4.892, 17.831], [4.593, 1.126, 16.711], [2.462, -0.174, 22.173], [7.614, 8.022, 18.92], [0.712, 6.216, 22.594], [0.572, 1.132, 16.104], [8.705, 5.115, 14.876], [6.644, 2.917, 14.119], [7.427, 6.79, 13.422], [9.324, 5.866, 17.884], [5.015, 6.311, 16.664], [7.814, 3.589, 10.773], [0.165, 1.232, 13.556], [7.046, 0.658, 12.774], [8.474, 3.858, 12.4], [10.469, 4.71, 15.672], [5.856, 7.979, 16.704], [2.732, 8.916, 15.378], [0.975, 4.58, 17.343]]}, "run_times": ["melt and quench of 2 cells with the learned potential PET-MAD, 64 runs (158 atoms): 1,985 to 5,702 s each on 4 vCPUs (AMD EPYC, Intel Xeon).", "r²SCAN relaxation, 128 runs (158 atoms): 85 to 743 s each on 16 vCPUs (AMD EPYC, Intel Xeon).", "HSE06 single point, 4 runs (158 atoms): 402 to 542 s each on 16 vCPUs (AMD EPYC)."]}